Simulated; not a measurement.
{"formula": "CuInMo2O8", "space_group": "C2/c", "property": "Seebeck coefficient against doping and temperature", "of": {"carriers": "electrons"}, "method": {"name": "Boltzmann equation at a constant relaxation time, on HSE06's bands with spin–orbit coupling, as our own script fitted them to its levels and r²SCAN's", "program": "The DFT code and BoltzTraP2 26.3.1", "known_error": "In our tests on 16 doped crystals with gaps under 1 eV in r²SCAN, it missed 66 measured coefficients by 20 μV/K in the median, and nine in ten by under 70."}, "notes": ["BoltzTraP2 interpolated the bands from 236 k-points that symmetry leaves distinct, and misses further points near the edges by about 1 meV.", "Each mass is that of one parabolic band with as many electrons and the same conductivity or Seebeck coefficient. Those are of the electrons alone, and count the undoped crystal's own among them.", "The values without an axis are for grains of all orientations side by side. In so low a symmetry the axes are the conductivity's principal ones, which are found anew at each doping and temperature.", "While one sign of carrier conducts, the coefficient depends on how the relaxation time changes with energy, and not on its length. The second set of values has scattering in proportion to the density of states, which in doped crystals missed measurements by more, nearly always falling short, and sometimes had the wrong sign.", "The highest power factor is sought among the dopings of 10¹⁷ to 10²¹ per cm³ that give the coefficient the carriers' own sign, and leave the Fermi level within 0.5 eV of the gap.", "Doping only moves the Fermi level in the static crystal's bands, which is crude at 10²¹ per cm³. Phonon drag and polarons are left out, and whether the crystal can be so doped or so heated isn't calculated.", "The remaining notes are on the crystal's structure and ground state.", "r²SCAN puts Cu's and Ag's filled d levels too high, so such a compound's gap is typically 0.8 to 1.5 eV too narrow, and can close."], "caution": "Some of these results are doubtful; see the notes after them.", "structure": {"cell": {"a": 9.552, "b": 11.612, "c": 4.94, "beta": 91.05}, "sites": [["Cu", "4e", 0, 0.1559, 0.25], ["In", "4e", 0, 0.6571, 0.25], ["Mo", "8f", 0.2398, 0.0915, 0.7515], ["O", "8f", 0.1175, 0.1883, 0.5927], ["O", "8f", 0.1299, 0.3152, 0.1018], ["O", "8f", 0.1456, 0.4489, 0.5556], ["O", "8f", 0.1397, 0.0518, 0.0567]], "relaxed_in": "r²SCAN", "starting_structure": "a measured one from the Crystallography Open Database"}, "values": {"net_doping_per_cm3": [1e+18, 1e+19, 1e+20, 1e+21], "seebeck_coefficient_microvolt_per_K": {"300 K": [-626, -428, -234, -74], "600 K": [-704, -506, -308, -122], "900 K": [-601, -543, -347, -154]}, "seebeck_coefficient_with_scattering_by_density_of_states_microvolt_per_K": {"300 K": [-586, -388, -197, -43], "600 K": [-661, -463, -266, -81], "900 K": [-616, -502, -305, -113]}, "seebeck_coefficient_by_axis_microvolt_per_K": {"best conducting": {"300 K": [-616, -418, -223, -78], "600 K": [-689, -491, -294, -129], "900 K": [-569, -549, -354, -160]}, "second": {"300 K": [-635, -437, -242, -65], "600 K": [-712, -514, -316, -106], "900 K": [-683, -527, -330, -134]}, "third": {"300 K": [-638, -441, -247, -85], "600 K": [-724, -526, -329, -143], "900 K": [-509, -565, -372, -179]}}, "conductivity_over_relaxation_time_1e18_per_ohm_m_s": {"300 K": [0.016, 0.16, 1.6, 15], "600 K": [0.015, 0.15, 1.4, 13], "900 K": [0.016, 0.12, 1.2, 11]}, "conductivity_over_relaxation_time_by_axis_1e18_per_ohm_m_s": {"best conducting": {"300 K": [0.024, 0.23, 2.3, 19], "600 K": [0.019, 0.19, 1.9, 17], "900 K": [0.021, 0.16, 1.6, 14]}, "second": {"300 K": [0.019, 0.19, 1.9, 18], "600 K": [0.018, 0.18, 1.8, 15], "900 K": [0.018, 0.15, 1.5, 12]}, "third": {"300 K": [0.0064, 0.064, 0.65, 6.9], "600 K": [0.0066, 0.066, 0.66, 6.5], "900 K": [0.0088, 0.063, 0.62, 6.0]}}, "undoped_seebeck_coefficient_microvolt_per_K": {"600 K": -329, "900 K": -253}, "undoped_seebeck_coefficient_with_scattering_by_density_of_states_microvolt_per_K": {"600 K": -614, "900 K": -416}, "undoped_seebeck_coefficient_by_axis_microvolt_per_K": {"best conducting": {"600 K": -84, "900 K": -114}, "second": {"600 K": -896, "900 K": -632}, "third": {"600 K": -17, "900 K": -42}}, "undoped_conductivity_over_relaxation_time_1e18_per_ohm_m_s": {"600 K": 0.00013, "900 K": 0.0091}, "undoped_conductivity_over_relaxation_time_by_axis_1e18_per_ohm_m_s": {"best conducting": {"600 K": 0.00019, "900 K": 0.013}, "second": {"600 K": 0.00013, "900 K": 0.0082}, "third": {"600 K": 8e-05, "900 K": 0.006}}, "undoped_carriers_of_each_sign_per_cm3": {"600 K": 5900000000000000.0, "900 K": 4.8e+17}, "fermi_level_above_the_conduction_band_bottom_eV": {"300 K": [-0.13, -0.07, 0.0, 0.12], "600 K": [-0.31, -0.19, -0.06, 0.1], "900 K": [-0.49, -0.33, -0.15, 0.06]}, "conductivity_mass_in_electron_masses": {"300 K": [1.7, 1.7, 1.8, 1.9], "600 K": [1.9, 1.9, 2.0, 2.2], "900 K": [2.3, 2.3, 2.3, 2.6]}, "seebeck_mass_in_electron_masses": {"300 K": [2.8, 2.8, 2.8, 2.5], "600 K": [2.5, 2.5, 2.5, 2.3], "900 K": [2.3, 2.3, 2.3, 2.1]}, "highest_power_factor_over_relaxation_time_1e10_W_per_m_K2_s": {"300 K": 10, "600 K": 21, "900 K": 27}, "doping_at_that_power_factor_per_cm3": {"300 K": 3e+20, "600 K": 5e+20, "900 K": 7e+20}, "seebeck_coefficient_at_that_power_factor_microvolt_per_K": {"300 K": -148, "600 K": -169, "900 K": -182}, "gap_of_these_bands_eV": 1.18}, "ground_state": {"method": "r²SCAN", "program": "dft", "energy_above_hull_meV_per_atom": 0, "magnetic_order": "none"}, "notes_on_the_results": {"notes": ["The bands are r²SCAN's, corrected by a fit to HSE06's own levels at 39 k-points. Near the edges the fit misses a point that is left out of it by about 8 meV, on average.", "The bands have a gap of 1.18 eV, against a gap of 0.53 eV in r²SCAN with spin–orbit coupling.", "Within 0.3 eV of their bottom, the conduction bands have minima at the zone-boundary point k = (0, 1, 0) (one valley). Here k is in the reciprocal axes of the conventional cell. Valleys with a barrier of under 15 meV between them count as one.", "The undoped crystal's own electrons and holes change the coefficient by 10 μV/K or more up to 10¹⁸ per cm³ at 900 K, and the second set's often at heavier doping and lower temperature too. Those values hang on the gap, and on giving electrons and holes the same relaxation time.", "The undoped values hang on the gap, and the coefficient above all on the assumption that electrons and holes have the same relaxation time. At 600 K they hold only for a perfect crystal, since a real one's defects can outnumber so few carriers. At 600 K the coefficient can be tens of μV/K off, since the sums count no state over 18 kT from the Fermi level. At 300 K the gap is too wide for the sums to give them."]}, "run_times": {"this_property": ["r²SCAN+SOC single point with band energies, 8 runs (24 atoms, 72 k-points): from 24 s (bands at 9 k-points) to 46 s (bands at 58 k-points) on 16 vCPUs (AMD EPYC), summing to 5.0 min.", "Gaussian-process model of a hybrid's correction to the bands, 3 runs: 2 to 3 s each on 4 vCPUs (AMD EPYC), summing to 7 s.", "HSE06+SOC single point with band energies, 4 runs (24 atoms, 16 k-points, light settings): from 91 s (bands at 6 k-points) to 1.7 min (bands at 9 k-points) on 32 vCPUs (AMD EPYC), summing to 6.5 min.", "BoltzTraP2, band interpolation and Boltzmann transport (24 atoms, 12 bands, 236 irreducible k-points): 6 s on 4 vCPUs (AMD EPYC).", "BoltzTraP2, band interpolation and search for valleys (24 atoms, 12 bands, 236 irreducible k-points): 3 s on 4 vCPUs (AMD EPYC).", "Together these used 4.8 vCPU-hours."]}}